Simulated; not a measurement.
{"formula": "CaLaMo2O8", "space_group": "I-4", "property": "electronic permittivity and Born charges", "method": {"name": "HSE06 perturbation theory, with the ions held, on the structure from r²SCAN+U (U = 2.7 eV on Mo), in its magnetic order and averaged over that order's domains", "program": "dft", "known_error": "In our tests of HSE06 on 15 magnetic insulators, beside four in which it gave no value or didn't finish, the electronic permittivity was typically 6% from the measured one, and no crystal's mean error was much over 10%, except in two compounds of Eu, whose values were 20 and 51% too high, but no tested crystal had a moment on a 4d or 5d metal."}, "notes": ["The indices and the reflectance, at normal incidence, hold well below the gap and above the vibrations, and the polarisability is by Clausius and Mossotti's relation. A single permittivity is a mean over directions, and the single index and the reflectance follow from the mean electronic permittivity. The principal indices are listed lowest first, and the birefringence is their spread.", "Tensors have x along a and y in the plane of a and b, and a Born tensor is that of the atom at its site's listed position, with a row for each direction of the field. An element's sites are numbered in the structure's order.", "The structure's stability wasn't tested in HSE06.", "The remaining notes are on the crystal's structure and ground state.", "The gap in r²SCAN+U may be too narrow, but a U on Mo or W can also open a gap in a crystal that is really a metal.", "r²SCAN+U can choose the wrong magnetic order, or give one to a crystal that really has none.", "A U can give moments to a compound with one d electron that really has none, as it does the metal SrVO₃, and VO₂, whose ions really pair."], "caution": "Some of these results are doubtful; see the notes after them.", "structure": {"cell": {"a": 5.324, "c": 11.545}, "sites": [["Ca", "2a", 0, 0, 0], ["La", "2c", 0, 0.5, 0.25], ["Mo", "2b", 0, 0, 0.5], ["Mo", "2d", 0, 0.5, 0.75], ["O", "8g", 0.159, 0.2338, 0.4182], ["O", "8g", 0.1558, 0.7547, 0.8316]], "relaxed_in": "r²SCAN+U (U = 2.7 eV on Mo)", "starting_structure": "a calculated one from the Alexandria database"}, "values": {"electronic_permittivity": 4.2, "refractive_index": 2.05, "principal_refractive_indices": [2.035, 2.056, 2.056], "birefringence": 0.022, "reflectance_below_the_gap": 0.118, "electronic_polarisability_Å3_per_formula_unit": 20.2, "electronic_permittivity_tensor": [[4.23, 0, 0], [0, 4.23, 0], [0, 0, 4.14]], "born_charges_e": [{"site": "Ca", "mean": 2.84, "tensor": [[2.87, 0.11, 0], [-0.11, 2.87, 0], [0, 0, 2.78]]}, {"site": "La", "mean": 4.65, "tensor": [[5.03, 0.24, 0], [-0.24, 5.03, 0], [0, 0, 3.88]]}, {"site": "Mo1", "mean": 4.96, "tensor": [[4.87, -0.48, 0], [0.48, 4.87, 0], [0, 0, 5.14]]}, {"site": "Mo2", "mean": 4.81, "tensor": [[4.72, 0.03, 0], [-0.03, 4.72, 0], [0, 0, 4.98]]}, {"site": "O1", "mean": -2.02, "tensor": [[-1.6, -0.73, 0.55], [-0.82, -2.37, 1.03], [0.54, 1.17, -2.09]]}, {"site": "O2", "mean": -2.29, "tensor": [[-2.19, -1.12, -0.47], [-1.08, -2.58, -0.52], [-0.52, -0.76, -2.11]]}]}, "ground_state": {"method": "r²SCAN+U", "program": "dft", "energy_above_hull_meV_per_atom": 30, "magnetic_order": "antiferromagnetic"}, "notes_on_the_results": {"notes": ["Where the gap without exact exchange is narrow or closed, as it is here, HSE06's electronic permittivity can be far off."]}, "run_times": {"this_property": ["HSE06 single point (24 atoms, 30 k-points, spin-polarised): 10 min on 16 vCPUs (AMD EPYC).", "HSE06 DFPT permittivity and Born charges with their ground state (24 atoms, 30 k-points, further k-points of its own for the field's response, spin-polarised): 17 min on 32 vCPUs (Intel Xeon).", "Together these used 12 vCPU-hours."]}}